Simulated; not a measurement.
{"formula": "CrTi2Se6", "space_group": "C2/m", "property": "plasma frequency and Fermi velocity", "method": {"name": "r²SCAN+rVV10", "program": "The DFT code and BoltzTraP2 26.3.1", "known_error": "In our tests on 28 metals, its plasma frequencies missed the measured ones by 13% in the median and were mostly too high, most of all in the magnets Fe and FeSn, at 1.7 and 2.6 times the measured."}, "notes": ["BoltzTraP2 interpolated the bands from 783 irreducible k-points. The sums over the Fermi surface are at 300 K, without spin–orbit coupling. The plasma frequency is Drude's, unscreened. All electrons are taken to have one mean free path λ, which isn't calculated. Correlations that make electrons heavier are left out.", "These are the figures of the magnetic order that is given, and can change much with that order.", "The remaining notes are on the crystal's structure and ground state.", "Without a U, r²SCAN+rVV10 can turn an insulating sulfide or selenide with moments into a metal, as r²SCAN did GaV₄S₈ in our tests, though most such metals had no gap in HSE06 either.", "r²SCAN+rVV10 can give a metal moments that are too large, or that the real one lacks, and can choose the wrong order."], "caution": "The crystal's structure or ground state is in some doubt; see the notes after the results.", "structure": {"cell": {"a": 16.072, "b": 3.523, "c": 7.413, "beta": 109.03}, "sites": [["Cr", "2a", 0, 0, 0], ["Ti", "4i", 0.3378, 0, 0.6732], ["Se", "4i", 0.1646, 0, 0.0827], ["Se", "4i", 0.168, 0, 0.5794], ["Se", "4i", 0.5009, 0, 0.7582]], "relaxed_in": "r²SCAN+rVV10", "starting_structure": "a calculated one from the Alexandria database"}, "values": {"plasma_frequency_eV": 2.4, "rms_fermi_velocity_1e5_m_per_s": 4.61, "resistivity_times_mean_free_path_1e-16_ohm_m2": 42.6, "lowest_plasma_frequency_eV": 1.28, "highest_plasma_frequency_eV": 3.25, "resistivity_times_mean_free_path_along_best_axis_1e-16_ohm_m2": 23.8, "resistivity_times_mean_free_path_along_worst_axis_1e-16_ohm_m2": 103, "spin_polarisation_of_current_percent": -9}, "ground_state": {"method": "r²SCAN+rVV10", "program": "dft", "energy_above_hull_meV_per_atom": 19, "magnetic_order": "ferromagnetic", "kind_of_order_is_decided_in_this_method": false}, "notes_on_the_results": {"notes": ["The plasma frequency is 3.25 eV along b, 2.24 at 24° from [101] and 1.28 at 18° from [10−1], with a root mean square of 2.40.", "The resistivity times λ is 23.8 × 10⁻¹⁶ Ω m² along b, 53.1 at 23° from [101] and 103 at 19° from [10−1], with a harmonic mean of 42.6.", "The mean plasma frequency is 1.61 eV for the majority spin and 1.77 eV for the minority spin, which add in squares. In these sums the two spins have 0.13 and 0.10 states per eV and atom, with root-mean-square velocities of 4.10 and 5.22 × 10⁵ m/s. With one relaxation time, the current's spin polarisation is 9%, in favour of the minority spin.", "The remaining notes are on the crystal's structure and ground state.", "The magnetic order is undecided, since the lowest states are too close to rank with confidence."]}, "run_times": {"this_property": ["r²SCAN+rVV10 single point with band energies, 5 runs (9 atoms, 640 k-points, spin-polarised): from 30 s (bands at 112 k-points) to 77 s (bands at 783 k-points) on 16 vCPUs (AMD EPYC), summing to 3.9 min.", "BoltzTraP2, band interpolation and Boltzmann transport, 3 runs (9 atoms): from 4 s (8 bands, 112 irreducible k-points) to 7 s (9 bands, 352 irreducible k-points) on 4 vCPUs (AMD EPYC), summing to 17 s.", "Together these used 63 vCPU-minutes."]}}